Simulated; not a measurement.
{"formula": "CeTe2Br2", "space_group": "C2/m", "property": "Bader charges", "method": {"name": "r²SCAN+rVV10, with Bader's analysis of the density", "program": "our DFT code", "known_error": "In our tests on over 100 crystals, our DFT code's and VASP's mean charges of an element differed by 0.01 e in the median, and by about 0.3 e at most, in perchlorates, where our DFT code's match a calculation with all the electrons."}, "notes": ["A Bader charge is not an oxidation state: in a salt it's usually smaller, and in an alloy it also counts how the atoms share the space.", "Our own script averages the atoms' charges, and gives any maximum of the density on a bond between two like atoms of a non-metal or metalloid to those atoms.", "The values leave out spin–orbit coupling.", "The remaining notes are on the crystal's structure and ground state.", "r²SCAN leaves the 4f electron of trivalent Ce at the Fermi level, which can make an insulator a metal. A partly filled 4f shell has several states in r²SCAN, and a calculation can end in one that is up to 0.1 eV per atom above the lowest.", "Beside the open 4f shell of trivalent Ce, Eu or Yb, the gap in r²SCAN+rVV10 usually opens at the 4f levels, and was 4 to 8 times too narrow in our tests on five oxides.", "r²SCAN+rVV10 can choose the wrong magnetic order, or give one to a crystal that really has none."], "caution": "The crystal's structure or ground state is in some doubt; see the notes after the results.", "structure": {"cell": {"a": 7.276, "b": 14.57, "c": 7.315, "beta": 115.4}, "sites": [["Ce", "4g", 0, 0.1576, 0], ["Te", "4i", 0.1392, 0, 0.3515], ["Te", "4i", 0.3519, 0, 0.1304], ["Br", "8j", 0.2871, 0.2901, 0.2528]], "relaxed_in": "r²SCAN+rVV10", "starting_structure": "a calculated one from the Alexandria database"}, "values": {"mean_charges_e": {"Ce": 1.85, "Te": -0.29, "Br": -0.64}, "mean_basin_volumes_Å3": {"Ce": 20.1, "Te": 40.4, "Br": 36.5}}, "ground_state": {"method": "r²SCAN+rVV10", "program": "our DFT code", "energy_above_hull_meV_per_atom": 116, "magnetic_order": "antiferromagnetic", "kind_of_order_is_decided_in_this_method": false}, "notes_on_the_results": {"notes": ["The remaining notes are on the crystal's structure and ground state.", "The crystal's relaxation moved far from the starting structure.", "The magnetic order is undecided, since the states that were compared may fill their orbitals differently."]}, "run_times": {"this_property": ["Our DFT code, r²SCAN+rVV10 single point with Bader charges, with its SCF unconverged (20 atoms, 160 k-points, spin-polarised): 16 min on 16 vCPUs (Intel Xeon).", "Our DFT code, r²SCAN+rVV10 single point with Bader charges (20 atoms, 160 k-points, spin-polarised): 15 min on 32 vCPUs (Intel Xeon).", "Together these used 12 vCPU-hours."]}}